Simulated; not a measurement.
{"formula": "Ru2WAl", "space_group": "Fm-3m", "property": "magnetic ground state among collinear orders", "method": {"name": "r²SCAN", "program": "dft", "known_error": "On metals with no moment on V to Ni or in an f shell in our tests, it told rightly whether a magnet has a net moment or is an antiferromagnet in 4 of 7, gave moments to 7 of 18 that have no magnetic order, and made weak magnets' moments several times too large. Its competing phases and elements may have used any of our builds. Put on one zero, their energies agreed within 0.13 meV per atom in nine of ten, but about one magnetic run in fifty ended in another state."}, "notes": ["The moments are spins alone, and a site's is that within a sphere whose radius is about 0.4 of its atom's shortest bond.", "The values with spin–orbit coupling rest on a further run, with no atom moved and the spins started along c. All the others leave it out.", "The polarisation is averaged over about 0.1 eV."], "caution": "Some of these results are doubtful; see the notes after them.", "values": {"magnetic_order": "ferromagnetic", "kind_of_order_is_decided_in_this_method": true, "net_moment_μB_per_formula_unit": 0.51, "magnetisation_T": 0.11, "site_moments_μB": {"Ru": 0.23, "W": 0.08}, "spin_polarisation_at_fermi_level_percent": 70, "with_spin_orbit": {"sizes_of_spin_moments_μB": {"Ru": 0.21}, "net_spin_moment_μB_per_formula_unit": 0.45}, "without_it_on_the_same_k_points": {"sizes_of_spin_moments_μB": {"Ru": 0.22}, "net_spin_moment_μB_per_formula_unit": 0.49}, "list_of_orders": [{"order": "parallel spins", "energy_meV_per_magnetic_atom": 0}, {"order": "no moments", "energy_meV_per_magnetic_atom": 4.1}]}, "structure": {"cell": {"a": 6.092}, "sites": [["Ru", "8c", 0.25, 0.25, 0.25], ["W", "4a", 0, 0, 0], ["Al", "4b", 0.5, 0.5, 0.5]], "relaxed_in": "r²SCAN", "starting_structure": "a calculated one from the Alexandria database"}, "ground_state": {"method": "r²SCAN", "program": "dft", "energy_above_hull_meV_per_atom": 99}, "notes_on_the_results": {"notes": ["By their coarse meshes of k-points, the list's energies can be several meV off.", "DFT often gives a metal weak moments that the real one lacks, so this one's may not be real.", "This is the lowest state found from seven collinear starts. The list's distances and energies, per Ru, are from rougher runs with fewer k-points, on the structure relaxed from parallel spins. With the two compared states relaxed and with the full k-points, the best other state lies 7.8 meV per Ru higher."]}}